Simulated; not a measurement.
{"formula": "CaCuAlSi2", "space_group": "I-4m2", "property": "plasma frequency and Fermi velocity", "method": {"name": "r²SCAN", "program": "The DFT code and BoltzTraP2 26.3.1", "known_error": "In our tests on 28 metals, its plasma frequencies missed the measured ones by 13% in the median and were mostly too high, most of all in the magnets Fe and FeSn, at 1.7 and 2.6 times the measured."}, "notes": ["BoltzTraP2 interpolated the bands from 3738 irreducible k-points. The sums over the Fermi surface are at 300 K, without spin–orbit coupling. The plasma frequency is Drude's, unscreened. All electrons are taken to have one mean free path λ, which isn't calculated. Correlations that make electrons heavier are left out."], "structure": {"cell": {"a": 4.114, "c": 10.223}, "sites": [["Ca", "2a", 0, 0, 0], ["Cu", "2c", 0, 0.5, 0.25], ["Al", "2d", 0, 0.5, 0.75], ["Si", "4e", 0, 0, 0.3846]], "relaxed_in": "r²SCAN", "starting_structure": "a calculated one from the Alexandria database"}, "values": {"plasma_frequency_eV": 3.61, "rms_fermi_velocity_1e5_m_per_s": 6.07, "resistivity_times_mean_free_path_1e-16_ohm_m2": 24.9, "lowest_plasma_frequency_eV": 3.24, "highest_plasma_frequency_eV": 3.78, "resistivity_times_mean_free_path_along_best_axis_1e-16_ohm_m2": 24.0, "resistivity_times_mean_free_path_along_worst_axis_1e-16_ohm_m2": 26.7}, "ground_state": {"method": "r²SCAN", "program": "dft", "energy_above_hull_meV_per_atom": 33, "magnetic_order": "none"}, "notes_on_the_results": {"notes": ["The plasma frequency is 3.78 eV in the ab plane and 3.24 along c, with a root mean square of 3.61. On their own k-mesh, these sums have 0.23 states per eV and atom at the Fermi level.", "The resistivity times λ is 24.0 × 10⁻¹⁶ Ω m² in the ab plane and 26.7 along c, with a harmonic mean of 24.9."]}, "run_times": {"this_property": ["r²SCAN single point with band energies, 6 runs (5 atoms, 512 k-points): from 10 s (bands at 89 k-points) to 53 s (bands at 320 k-points) on 4 vCPUs, summing to 2.4 min.", "r²SCAN single point with band energies, 4 runs (5 atoms, 512 k-points): from 7 s (bands at 525 k-points) to 14 s (bands at 1,869 k-points) on 16 vCPUs (AMD EPYC), summing to 47 s.", "BoltzTraP2, band interpolation and Boltzmann transport, 4 runs (5 atoms): from 7 s (4 bands, 210 irreducible k-points) to 18 s (4 bands, 1,391 irreducible k-points) on 4 vCPUs (AMD EPYC), summing to 41 s.", "BoltzTraP2, band interpolation and Boltzmann transport (5 atoms, 4 bands, 3,738 irreducible k-points): 71 s on 32 vCPUs (AMD EPYC).", "Together these used 63 vCPU-minutes."]}}